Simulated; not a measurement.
{"formula": "Ra2TaMoO6", "space_group": "Fm-3m", "property": "altermagnetism and spin splitting", "method": {"name": "r²SCAN+U (U = 2.7 eV on Mo)", "program": "dft", "known_error": "Its classing of a given order agreed with a second analysis for all 137 antiferromagnets in our tests, so it is as sure as the calculated order and structure."}, "notes": ["These values belong to the calculated collinear order, which may well not be the real one, and another order would have others.", "The values leave out spin–orbit coupling.", "The remaining notes are on the crystal's structure and ground state.", "Nearly all the compounds of Ra from which the hull is built are copies of like elements' compounds, so a missing competing phase is likelier than usual.", "The gap in r²SCAN+U may be too narrow, but a U on Mo or W can also open a gap in a crystal that is really a metal.", "r²SCAN+U can choose the wrong magnetic order, or give one to a crystal that really has none."], "caution": "The crystal's structure or ground state is in some doubt; see the notes after the results.", "structure": {"cell": {"a": 8.325}, "sites": [["Ra", "8c", 0.25, 0.25, 0.25], ["Ta", "4a", 0, 0, 0], ["Mo", "4b", 0.5, 0.5, 0.5], ["O", "24e", 0.241, 0, 0]], "relaxed_in": "r²SCAN+U (U = 2.7 eV on Mo)", "starting_structure": "a guess, made by putting other elements into another crystal's structure, with its cell estimated from like compounds, by learned potentials and a fit to DFT's volumes"}, "values": {"is_altermagnet": false, "largest_spin_moment_within_a_sphere_μB": 1.74}, "ground_state": {"method": "r²SCAN+U", "program": "dft", "energy_above_hull_meV_per_atom": 0, "magnetic_order": "antiferromagnetic"}, "notes_on_the_results": {"notes": ["In the calculated order, spins are opposed in 2/3 of the Mo–Mo pairs at 5.89 Å and in none at 8.33 Å. The real crystal's pattern can be another.", "It isn't an altermagnet, since a translation takes one spin's atoms to the other's, which makes the two spins' bands the same at every k-point. None of the orders that were searched is one.", "The remaining notes are on the crystal's structure and ground state.", "The lowest calculated mixture of competing phases rests on the fitted energy of Mo, with which that metal's compounds are usually off by 0.1 eV for each of its atoms, and seldom by over 0.3. Alloys and other metal-rich compounds of Mo are left out in r²SCAN+U, and one of them might lower the mixture."]}}